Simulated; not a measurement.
{"property": "binding energies and charge levels of a defect pair", "host": "α-quartz SiO₂", "formula": "SiO2", "space_group": "P3_221", "defect": "S on a site of O next to an interstitial F", "symbol": "S_O–F_i", "method": "The defects' values and the gaps are calculated by DFT, and not measured. The main ones are the hybrid HSE06's, with PBE0's and r²SCAN's beside them where those were obtained. The program is the DFT code, a plane-wave PAW code, at 420 eV, with one mean-value k-point in each supercell. In every functional the cell is held at r²SCAN's lattice, and the host's sites and the distances between them are r²SCAN's. At each charge r²SCAN relaxed many starts in the small cell (sites, bonds made or broken, spins and random moves), and the best of those in the main cell. HSE06 then relaxed the best few at the charges that might be stable, with further starts where a carrier might settle on one atom. PBE0, whose gap is wider, relaxed HSE06's lowest states again. Charged cells have Kumagai and Oba's correction (Phys. Rev. B 89, 195205), by our own code, with the static permittivity. Band edges are the perfect crystal's in the same functional, a hybrid's from a coarse mesh plus r²SCAN's change to a fine one, and they aren't shifted to the measured gap. As a check of the size, r²SCAN's lowest structures were relaxed again in the large cell. There is no spin–orbit coupling, dispersion term or vibrational energy. Each run's spin is collinear and fixed. Open shells with no net spin were tried only on dangling bonds in a covalent crystal, or where some moments had turned over by themselves. Holes on separate anions were mostly tried only with parallel spins, so their net spin is undecided.", "known_error": "Against 60 measured levels of pairs, most of them in Si and none a deep one in an oxide, this method's HSE06 missed by 0.09 eV on average and by at most 0.42, so close levels or spins may be in the wrong order, and 14 of the 60 came out metastable or at or beyond a band's edge. Against 18 measured binding energies HSE06 missed by 0.21 eV on average and by at most 0.74, nearly always binding too strongly. Other functionals' values weren't checked against measurements. Levels in wide-gap oxides and nitrides are probably less sure, since they move with the share of exact exchange. The large cell moved about 95% of r²SCAN's levels and bindings by 0.09 eV or less, though it tends to move a layered host's further. Searching 61 defects again, with three times the random moves, found a lower state in HSE06 for 5 of them, by 0.2 to 0.5 eV, and at 7 of 183 stable charges.", "definitions": "The two parts are nearest neighbours of their kinds of site, and an interstitial lies beside its partner or on an atom beside it. A binding energy is the separate parts' energy less the pair's, so it's positive where they attract. At a fixed charge the parts share it in the cheapest way that their counted states allow, which may leave a hole (h⁺) or an electron (e⁻) to the crystal. At a given Fermi level each has its own stable charge, and electrons come and go at that level. A neutral defect is the lowest of its neutral state and its charged ones with their carriers given to the crystal, at the band's edge or self-trapped. Each charge has the lowest sites, shape and spin that were found for it, so a level may join states on unlike sites. Levels are thermodynamic. Stable charges, structures and unlabelled values are HSE06's. A level at or just beyond an edge is of a localised state, and may lie inside the real gap, above all where HSE06's is too narrow. Another functional's values are for the same charges, from its own valence band, and may lie outside its own gap. They're left out where no such state was obtained in it, or its lowest isn't counted. A state isn't counted if a carrier has over 30% of its weight spread on the far half of the atoms, so shallow, hydrogen-like levels are missing, and such a donor or acceptor shows as charged across the gap. Nor is one in which the host breaks down at an extreme charge, by joining its anions with more holes than the parts bring or by further atoms leaving their sites, though most that have a milder charge's shape do count, as do most pairs with v_O at +2. Such states weren't searched in full. A state's energy is its cell's less the perfect cell's, with its electrons exchanged at the valence band's top and no reservoir for its atoms. Its nearest atoms are in Å from its middle. An atom's moment is the spin in its share of the cell, which can be a neighbour's dangling bond's. A small v is a vacancy.", "notes_with_values_in_HSE06_unless_they_name_another_method": ["Some of these results are doubtful; see the notes after them."], "band_gap_eV": {"HSE06": 7.78, "PBE0": 8.55, "r2SCAN": 6.6}, "binding_energies": {"at_fixed_charge": [{"reaction": "S_O(+2) + F_i(+1) → S_O–F_i(+3)", "doubt": "Undecided, since in HSE06 it would move by +1.0 eV with the rearranged states that aren't counted.", "binding_eV": {"HSE06": 2.18, "PBE0": 2.18}}, {"reaction": "S_O(+1) + F_i(0) → S_O–F_i(+1)", "binding_eV": {"HSE06": 2.86, "PBE0": 2.86, "r2SCAN": 2.59, "r2SCAN_in_the_large_cell": 2.62}}, {"reaction": "S_O(0) + F_i(0) → S_O–F_i(0)", "binding_eV": {"HSE06": 2.11, "PBE0": 2.11, "r2SCAN": 2.02, "r2SCAN_in_the_large_cell": 2.03}}, {"reaction": "S_O(0) + F_i(-1) → S_O–F_i(-1)", "binding_eV": {"HSE06": 0.45, "PBE0": 0.45, "r2SCAN": 0.45, "r2SCAN_in_the_large_cell": 0.52}}], "by_fermi_level_in_HSE06": [{"fermi_level": "the valence band's top", "reaction": "S_O(+2) + F_i(+1) → S_O–F_i(+3)", "doubt": "Undecided, since in HSE06 it would move by +0.5 eV with the rearranged states that aren't counted.", "binding_eV": {"HSE06": 2.18}}, {"fermi_level": "mid-gap", "reaction": "S_O(0) + F_i(-1) → S_O–F_i(-1)", "binding_eV": {"HSE06": 0.45}}, {"fermi_level": "the conduction band's bottom", "reaction": "S_O(0) + F_i(-1) → S_O–F_i(-1)", "binding_eV": {"HSE06": 0.45}}], "between_neutral_defects_in_HSE06": {"binding_eV": {"HSE06": 2.11}, "with_their_carriers_in_the_crystal": []}}, "stable_charges_in_HSE06": [3, 1, 0, -1], "charge_transition_levels": [{"transition": "(+3/+1)", "above_valence_band_eV": {"HSE06": 0.12, "PBE0": 0.52}, "below_conduction_band_in_HSE06_eV": 7.66}, {"transition": "(+1/0)", "above_valence_band_eV": {"HSE06": 2.3, "PBE0": 2.69, "r2SCAN": 1.34, "r2SCAN_in_the_large_cell": 1.36}, "below_conduction_band_in_HSE06_eV": 5.48}, {"transition": "(0/-1)", "above_valence_band_eV": {"HSE06": 3.71, "PBE0": 4.1, "r2SCAN": 2.87, "r2SCAN_in_the_large_cell": 2.81}, "below_conduction_band_in_HSE06_eV": 4.08}], "levels_of_metastable_charges_between": [{"transition": "(+3/+2)", "above_valence_band_eV": {"HSE06": 0.15, "PBE0": 0.55}, "below_conduction_band_in_HSE06_eV": 7.63}, {"transition": "(+2/+1)", "above_valence_band_eV": {"HSE06": 0.1, "PBE0": 0.49, "r2SCAN": -0.72, "r2SCAN_in_the_large_cell": -0.71}, "below_conduction_band_in_HSE06_eV": 7.68}], "parts_alone": {"S_O": {"stable_charges_in_HSE06": [2, 1, 0], "charge_transition_levels": [{"transition": "(+2/+1)", "above_valence_band_eV": {"HSE06": 0.05, "PBE0": 0.44, "r2SCAN": -0.95, "r2SCAN_in_the_large_cell": -1.18}, "below_conduction_band_in_HSE06_eV": 7.74}, {"transition": "(+1/0)", "above_valence_band_eV": {"HSE06": 1.55, "PBE0": 1.94, "r2SCAN": 0.78, "r2SCAN_in_the_large_cell": 0.77}, "below_conduction_band_in_HSE06_eV": 6.23}], "levels_at_or_just_beyond_an_edge_in_HSE06": [{"transition": "(0/-1)", "above_valence_band_eV": {"HSE06": 8.1, "PBE0": 8.5, "r2SCAN": 7.15, "r2SCAN_in_the_large_cell": 7.15}, "below_conduction_band_in_HSE06_eV": -0.31, "below_conduction_band_in_PBE0_eV": 0.05}]}, "F_i": {"stable_charges_in_HSE06": [1, 0, -1], "charge_transition_levels": [{"transition": "(+1/0)", "above_valence_band_eV": {"HSE06": 0.88, "PBE0": 1.27, "r2SCAN": -0.11, "r2SCAN_in_the_large_cell": -0.09}, "below_conduction_band_in_HSE06_eV": 6.9}, {"transition": "(0/-1)", "above_valence_band_eV": {"HSE06": 2.05, "PBE0": 2.44, "r2SCAN": 1.3, "r2SCAN_in_the_large_cell": 1.3}, "below_conduction_band_in_HSE06_eV": 5.74}]}}, "states": [{"method": "HSE06", "charge": 3, "stable_for_fermi_levels_eV": [0.0, 0.12], "net_spin_μB": 0, "structure": "One F lies 0.80 Å from a 2-fold site of O, with 2 Si at 1.69 to 1.86 Å. One S lies between the sites, with 2 O at 1.66 to 1.75 Å and 2 Si at 2.59 Å. Those two atoms are 2.49 Å apart.", "energy_eV": {"HSE06": -1142.462}, "of_which_Kumagai_Oba_correction_eV": 3.485, "nearest_atoms": ["F 0.66 0.05 1.05", "S -0.66 -0.05 -1.05", "O -1.12 0.41 -2.58", "Si 1.53 -0.94 -0.01", "O 0.23 -1.55 -0.97", "Si 0.14 1.58 1.96"], "next_state_found": {"method": "HSE06", "higher_by_eV": {"HSE06": 0.38}, "net_spin_μB": 0, "structure": "One O lies between the sites, with 2 Si at 1.74 to 1.82 Å and 1 S at 1.84 Å. One F lies 0.90 Å from a 2-fold site of O, with 2 Si at 1.68 to 1.91 Å. One S lies between the sites, with 2 O at 1.62 to 1.84 Å. A 2-fold site of O is empty, 1.23 Å from the O, 3.21 Å from the F and 3.06 Å from the S."}}, {"method": "HSE06", "charge": 2, "stable_for_fermi_levels_eV": null, "net_spin_μB": 1, "structure": "One S lies between the sites, with 1 O at 1.68 Å, 1 F at 2.13 Å and 1 Si at 2.28 Å. One F lies between the sites, with 1 Si at 1.64 Å and 1 S at 2.13 Å. A 2-fold site of O is empty, 1.22 Å from the S and 1.03 Å from the F. Those two atoms are 2.13 Å apart. Its largest moments, in μB, are 0.75 on S and 0.13 on O.", "energy_eV": {"HSE06": -1142.314}, "of_which_Kumagai_Oba_correction_eV": 1.666}, {"method": "HSE06", "charge": 1, "stable_for_fermi_levels_eV": [0.12, 2.3], "net_spin_μB": 0, "structure": "One F lies between the sites, with 1 S at 1.60 Å, 7 O at 2.50 to 2.79 Å and 4 Si at 2.64 to 2.82 Å. One S lies 0.51 Å from a 2-fold site of O, with 1 F at 1.60 Å, 2 Si at 2.22 Å and 1 O at 2.83 Å. Those two atoms are 1.60 Å apart.", "energy_eV": {"HSE06": -1142.215}, "of_which_Kumagai_Oba_correction_eV": 0.486, "nearest_atoms": ["F -0.64 -0.03 -0.48", "S 0.64 0.03 0.48", "Si 1.08 2.15 0.01", "Si -0.71 -0.42 2.19"], "next_state_found": {"method": "HSE06", "higher_by_eV": {"HSE06": 0.04}, "net_spin_μB": 0, "structure": "One S lies 0.50 Å from a 2-fold site of O, with 1 F at 1.59 Å, 2 Si at 2.21 Å and 2 O at 2.79 to 2.82 Å. One F lies between the sites, with 1 S at 1.59 Å, 5 O at 2.36 to 2.96 Å and 4 Si at 2.74 to 3.01 Å. Those two atoms are 1.59 Å apart."}}, {"method": "HSE06", "charge": 0, "stable_for_fermi_levels_eV": [2.3, 3.71], "net_spin_μB": 1, "structure": "One S lies 0.69 Å from a 2-fold site of O, with 2 Si at 2.09 to 2.66 Å and 1 O at 2.65 Å. One F lies between the sites, with 1 Si at 1.59 Å. Those two atoms are 4.22 Å apart. Its largest moments, in μB, are 0.82 on S.", "energy_eV": {"HSE06": -1139.913}, "of_which_Kumagai_Oba_correction_eV": 0, "nearest_atoms": ["S 1.67 -0.96 -0.88", "F -1.67 0.96 0.88", "Si -0.52 0.23 0.04", "Si 2.77 0.19 -2.23"], "next_state_found": {"method": "HSE06", "higher_by_eV": {"HSE06": 0.06}, "net_spin_μB": 1, "structure": "One F lies between the sites, with 1 Si at 1.59 Å. One S lies 0.65 Å from a 2-fold site of O, with 2 Si at 2.10 to 2.58 Å and 1 O at 2.68 Å. Those two atoms are 4.17 Å apart. Its largest moments, in μB, are 0.83 on S."}}, {"method": "HSE06", "charge": -1, "stable_for_fermi_levels_eV": [3.71, 7.78], "net_spin_μB": 0, "structure": "One S lies 0.56 Å from a 2-fold site of O, with 2 Si at 2.03 to 2.30 Å. One F lies between the sites, with 1 Si at 1.67 Å. Those two atoms are 3.96 Å apart.", "energy_eV": {"HSE06": -1136.207}, "of_which_Kumagai_Oba_correction_eV": 0.234, "nearest_atoms": ["S 1.74 -0.70 -0.65", "F -1.74 0.70 0.65", "Si -0.28 0.17 0.03", "Si 2.78 0.30 -2.07"], "next_state_found": {"method": "HSE06", "higher_by_eV": {"HSE06": 0.28}, "net_spin_μB": 0, "structure": "One F lies between the sites, with 1 Si at 1.68 Å. One S lies 0.82 Å from a 2-fold site of O, with 2 Si at 2.05 to 2.16 Å. Those two atoms are 2.67 Å apart."}}], "search": {"charges_tried": [-3, -2, -1, 0, 1, 2, 3, 4, 5], "r2SCAN_relaxations_in_the_small_cell": 630, "r2SCAN_relaxations_in_the_main_cell": 63, "HSE06_relaxations": 26}, "host_crystal": {"lattice": "relaxed in r²SCAN", "primitive_cell_Å": ["4.9208 0.0000 0.0000", "-2.4604 4.2615 0.0000", "0.0000 0.0000 5.4165"], "atoms_Å": ["Si 2.3079 0.0000 3.6110", "Si -1.1539 1.9987 1.8055", "Si 1.3064 2.2628 0.0000", "O -1.0889 3.1153 2.9720", "O 0.3069 1.7608 1.1665", "O 0.7820 3.6469 4.7775", "O 3.2424 0.6146 2.4444", "O 1.3715 1.1462 4.2499", "O 2.7673 2.5007 0.6389"], "static_permittivity_in_r2SCAN_xx_yy_zz": [4.4, 4.4, 4.6], "supercells": {"small": {"atoms": 72, "nearest_image_Å": 10.1}, "main": {"atoms": 144, "nearest_image_Å": 13, "matrix": [[-2, 1, 0], [-2, -3, 0], [2, 1, 2]], "k_point": [0.23, -0.23, -0.25]}, "large": {"atoms": 288, "nearest_image_Å": 16.9}}}, "notes_on_the_results": {"notes_with_values_in_HSE06_unless_they_name_another_method": ["S_O–F_i(+3) is metastable: in r²SCAN the same atoms are 1.50 eV lower as another defect, which isn't counted and wasn't itself searched. There: One Si lies between the sites, with 4 O at 1.59 to 1.79 Å. One S lies between the sites, with 2 O at 1.57 to 1.79 Å. One F lies on a 2-fold site of O, with 2 Si at 1.75 to 1.77 Å. A 4-fold site of Si is empty, 1.47 Å from the Si, 2.43 Å from the S and 3.87 Å from the F.", "S_O–F_i(+3) has a charge correction of 3.5 eV, so its energy is less sure.", "S_O–F_i(+2) has a state in which atoms of the host have joined or left their sites, which isn't counted, whether the host or a guest holds the further holes. It would lie under the less positive charges for a Fermi level below 0.79 eV.", "S_O–F_i(+3) has a state in which atoms of the host have joined or left their sites, which isn't counted, whether the host or a guest holds the further holes. It would lie under the less positive charges for a Fermi level below 0.91 eV. The state that is given lies 1.57 eV above it.", "S_O–F_i(+5) has a state in which atoms of the host have joined or left their sites, which isn't counted, whether the host or a guest holds the further holes. It would lie under the less positive charges for a Fermi level below 0.44 eV.", "S_O(+2) moves, in r²SCAN, by +0.23 eV in the large cell, so its energy isn't converged with the size.", "As the cell gives it, S_O would also take the charge -2 within 0.3 eV of the conduction band. That isn't counted, as those electrons may be the host's own, and so may those of any level as near to that band.", "S_O(-2) has a state in which atoms of the host have left their sites to take the further electrons, which isn't counted. It would lie under the more positive charges for a Fermi level above 7.66 eV.", "S_O(+2) has a state in which atoms of the host have joined or left their sites, which isn't counted, whether the host or a guest holds the further holes. It would lie under the less positive charges for a Fermi level below 0.45 eV. The state that is given lies 0.40 eV above it.", "S_O(+3) has a state in which atoms of the host have joined or left their sites, which isn't counted, whether the host or a guest holds the further holes. It would lie under the less positive charges for a Fermi level below 0.45 eV.", "S_O(+4) has a state in which atoms of the host have joined or left their sites, which isn't counted, whether the host or a guest holds the further holes. It would lie under the less positive charges for a Fermi level below 0.17 eV.", "F_i(+1) is metastable: in r²SCAN the same atoms are 0.52 eV lower as another defect, which isn't counted and wasn't itself searched. There: One O lies between the sites, with 1 O at 1.52 Å and 1 Si at 1.65 Å. One F lies 0.48 Å from a 2-fold site of O, with 2 Si at 1.69 to 1.83 Å. Those two atoms are 2.38 Å apart.", "F_i(+1) is metastable: in HSE06 the same atoms are 0.21 eV lower as another defect, which isn't counted and wasn't itself searched. There: One O lies between the sites, with 1 O at 1.45 Å and 1 Si at 1.62 Å. One F lies 0.62 Å from a 2-fold site of O, with 2 Si at 1.72 Å. Those two atoms are 2.37 Å apart. Of the host's other atoms, these have drawn apart: Si–O from 1.61 to 2.31 Å.", "In r²SCAN, at some Fermi levels, the atoms of F_i are lower as another defect of charge +1, which isn't counted. There: One O lies between the sites, with 1 O at 1.52 Å and 1 Si at 1.65 Å. One F lies 0.48 Å from a 2-fold site of O, with 2 Si at 1.69 to 1.83 Å. Those two atoms are 2.38 Å apart."]}, "run_times": ["search of many r²SCAN relaxations, four at a time, in the small cell, 12 runs (72 to 73 atoms): 635 to 1,793 s each on 16 vCPUs (AMD EPYC).", "r²SCAN relaxation, in the main cell, 64 runs: 29 to 455 s each on 8 vCPUs (AMD EPYC, Intel Xeon).", "HSE06 band edges, in the primitive cell (9 atoms): 14 s on 32 vCPUs (AMD EPYC).", "r²SCAN band edges, in the primitive cell, 2 runs (9 atoms): 5 to 16 s each on 32 vCPUs (AMD EPYC).", "HSE06 relaxation, in the main cell, 27 runs: 5 to 26 s each on one H100.", "r²SCAN relaxation, in the large cell: 27 s on 32 vCPUs (AMD EPYC).", "r²SCAN relaxation, in the large cell, 5 runs: 6 to 10 s each on one H100.", "PBE0 relaxation, in the main cell, 6 runs: 5 to 8 s each on one H100.", "PBE0 band edges, in the primitive cell (9 atoms): 12 s on 32 vCPUs (AMD EPYC)."]}